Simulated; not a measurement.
{"material": "amorphous Al₃₇Si₃₃B₃₀ oxynitride with 24% N", "nominal_atomic_percent": {"Al": 14.88, "B": 12.06, "N": 14.35, "O": 45.44, "Si": 13.27}, "how_its_cells_were_made": "The learned potential PET-MAD-S 1.6 cooled 6 melts of about 99 atoms (starting temperature 3900 to 4300 K) at 110 to 120 K/ps, with its pressure corrected to DFT's, to 45% of their starting temperature, and then to 300 K in a few ps. VASP, in r²SCAN+rVV10 without spin, then relaxed each glass's atoms and volume at 0 K. Springs kept the hot anions from pairing. So fast a quench leaves more disorder than a real glass has, and the composition may really crystallise or unmix.", "caution": "Some of these results are doubtful; see the notes after them.", "cell": "Number 3 of 6. One cell's values scatter about the glass's.", "atoms_in_the_cell": {"Al": 14, "B": 12, "N": 14, "O": 44, "Si": 13}, "structure": {"method": "A learned potential's quench, last relaxed in r²SCAN+rVV10 by our DFT code.", "cubic_cell_side_angstrom": 10.492, "positions_angstrom": {"Al": [[9.31, 3.17, 4.12], [1.33, 9.56, 6.33], [7.1, 2.14, 6.39], [0.37, 0.67, 0.19], [1.31, 1.94, 7.79], [7.95, 0.34, 3.45], [0.14, 5.61, 0.47], [3.26, 1.17, 9.53], [7.62, 4.21, 0.13], [9.81, 4.79, 7.98], [4.48, 5.73, 10.41], [5.01, 1.96, 3.82], [5.56, 5.01, 3.21], [4.44, 8.6, 0.13]], "B": [[4.35, 1.44, 7.24], [1.96, 3.94, 2.19], [0.88, 8.42, 0.39], [2.38, 9.08, 9.09], [0.68, 1.54, 5.19], [6.89, 2.96, 2.33], [8.94, 2.09, 1.43], [9.28, 2.48, 7.07], [5.73, 0.25, 5.47], [5.02, 8.55, 6.18], [6.74, 9.6, 10.12], [2.0, 5.76, 3.76]], "N": [[8.19, 2.22, 2.71], [5.63, 2.34, 2.17], [7.0, 4.42, 2.06], [6.22, 3.68, 7.03], [10.45, 3.12, 7.56], [3.25, 1.83, 7.76], [8.24, 1.76, 7.77], [6.52, 1.14, 4.71], [0.3, 5.71, 9.19], [6.62, 5.32, 4.83], [5.03, 9.57, 5.18], [1.77, 7.97, 9.82], [0.97, 0.89, 6.28], [9.14, 4.99, 3.86]], "O": [[6.91, 0.39, 9.68], [10.2, 1.74, 1.39], [8.71, 2.69, 5.71], [4.96, 7.38, 9.37], [5.5, 0.96, 6.8], [2.17, 6.7, 7.46], [2.05, 6.16, 5.05], [4.28, 2.22, 10.38], [6.02, 4.78, 9.77], [9.53, 0.3, 9.66], [10.13, 8.23, 3.53], [10.36, 7.56, 0.98], [8.15, 7.0, 2.21], [10.42, 8.59, 6.2], [3.4, 9.84, 9.82], [2.79, 2.84, 1.95], [2.1, 6.73, 2.77], [4.6, 6.43, 3.45], [8.22, 4.45, 8.93], [5.87, 9.38, 0.62], [1.99, 4.44, 3.48], [4.16, 7.54, 6.08], [4.04, 7.17, 1.04], [1.51, 1.39, 9.54], [4.08, 5.07, 6.41], [4.5, 4.63, 1.37], [8.72, 10.05, 4.78], [2.18, 9.46, 7.86], [4.87, 3.63, 4.43], [2.33, 9.29, 4.96], [8.21, 2.42, 0.19], [3.73, 8.93, 2.8], [8.94, 5.35, 6.57], [1.19, 4.51, 1.26], [8.28, 7.42, 5.13], [3.67, 0.9, 3.92], [7.29, 8.53, 9.38], [5.87, 8.72, 7.24], [0.92, 9.67, 0.87], [9.07, 4.98, 0.95], [3.01, 5.46, 9.58], [0.32, 2.22, 4.16], [8.44, 9.67, 2.11], [6.71, 6.31, 7.78]], "Si": [[8.39, 5.4, 2.42], [3.6, 9.81, 4.19], [6.75, 4.75, 8.22], [8.24, 5.79, 5.2], [4.28, 2.99, 1.28], [8.27, 1.18, 9.32], [9.24, 8.24, 2.19], [1.81, 6.37, 8.99], [9.4, 8.59, 4.98], [5.46, 4.52, 5.75], [6.26, 7.71, 8.43], [3.6, 7.32, 2.61], [3.11, 6.35, 6.23]]}}, "density": {"method": "The volume that VASP's r²SCAN+rVV10 gave after the learned potential's quench.", "known_error": "It was 4% from the measured density (root mean square) in 45 oxide glasses and dense films.", "g_per_cm3": 2.55}, "thermal_conductivity": {"method": "Calculated by the harmonic theory of Allen and Feldman, in r²SCAN+rVV10 without spin, by our plane-wave PAW DFT code. That relaxed the cell's atoms again at its volume, to 0.003 eV/Å, and found its force constants by perturbation theory, at 500 eV and Γ. They were interpolated to 4×4×4 wavevectors, with the long-ranged forces of the Born charges. A mode's diffusivity sums its couplings to the others by the heat flux, and we gave that sum's delta function a Gaussian's standard deviation of 1.7 meV, which is four spacings of the lower half of the modes. The modes have Bose–Einstein statistics, and the structure is frozen at every temperature. Anharmonicity, the long free paths of sound waves, any electrons' heat and a film's interfaces are left out.", "known_error": "It usually reads low, and it failed its check on films. For about 55 bulk oxide glasses at room temperature, it gave a median 0.8 of the measured value, and 0.65 to 1.1 for eight in ten. About a quarter of those were measured as diffusivities, which we multiplied by our own heat capacities. For 19 oxide and nitride films the median was 0.8 too, but that range was 0.5 to 1.6, and it predicted the changes between one laboratory's films no better than assuming none. In–Zn and In–Ga–Zn oxides read 0.45 to 0.75, and no oxide of Hf or Zr could be checked. Other temperatures are nearly unchecked, and the cold values can be much lower still, as Si₃N₄'s was at 100 K.", "at_300_k_w_per_m_k": 0.9, "along_x_y_and_z_at_300_k_w_per_m_k": [0.78, 0.946, 0.973], "by_temperature_w_per_m_k": {"100 K": 0.394, "150 K": 0.583, "200 K": 0.722, "250 K": 0.824, "300 K": 0.9, "400 K": 1.0, "500 K": 1.07, "600 K": 1.11}}, "dielectric_response": {"method": "Perturbation theory in r²SCAN+rVV10 by our DFT code, on a shifted 2×2×2 mesh, with the ions' part from the harmonic modes at Γ. One soft mode can dominate that part in a cell.", "known_error": "These weren't themselves checked against measurements. In 356 oxide cells both constants were a median 2% above those of a method in VASP, whose static constant erred by about 25% against measured oxides. That one was 1.6 to 1.8 times too high for five of nine films with much La or Zr, and only 0.4 to 0.6 of the four highest measured constants, those of Nb₂O₅, SrTa₂O₆, LaLuO₃ and a bismuth borate.", "electronic_dielectric_constant": 2.74, "static_dielectric_constant": 5.58, "mean_born_charges_e": {"Al": 2.74, "B": 2.01, "N": -2.0, "O": -1.72, "Si": 3.19}}, "notes_on_the_results": {"caution": ["In this cell, as last relaxed in r²SCAN+rVV10 by our DFT code, boron has only two neighbours within 2 Å at 2 of 12 sites. The learned potential's fast quench often leaves such atoms, which a real glass needn't have. In r²SCAN+rVV10, cells with them typically have a harmonic mode at 1,800 to 2,100 cm⁻¹, which cells without them lack."]}, "run_times": ["r²SCAN+rVV10 relaxation, perturbation theory with a field and Allen–Feldman sums in our DFT code (97 atoms): 376 s on 16 vCPUs (AMD EPYC)."]}